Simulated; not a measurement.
{"formula": "BaSrPd2", "space_group": "Pmc2_1", "property": "optical response and colour of a metal", "method": {"name": "r²SCAN", "program": "dft", "known_error": "In our tests on 21 metals, its reflectance near 633 nm missed the measured one by 4 percentage points in the median, but by 19 to 28 in copper, TiN and AuAl₂, and in an earlier test by 38 in VN."}, "notes": ["The spectrum is that of independent particles, without local fields or spin–orbit coupling. The free electrons' damping isn't calculated, but taken as 0.1 eV. The transitions between bands are smeared by 0.1 eV, and their lifetimes, which would smooth peaks and dips, are left out.", "A reflectance is a flat surface's at normal incidence, and the colour is that of its mirror reflection in daylight. They and ε are means over polarisations. The film is free-standing and has that mean ε, and the sunlight is AM1.5G. The sphere is far smaller than the wavelength, and a value for a range is a mean over photon energy. The dip is the lowest clear local minimum from 390 to 750 nm, and its place is only rough."], "caution": "Some of these results are doubtful; see the notes after them.", "structure": {"cell": {"a": 4.591, "b": 6.168, "c": 8.155}, "sites": [["Ba", "2a", 0, 0.1177, 0], ["Sr", "2b", 0.5, 0.3839, 0.3664], ["Pd", "2a", 0, 0.3835, 0.6461], ["Pd", "2b", 0.5, 0.1367, 0.7158]], "relaxed_in": "r²SCAN", "starting_structure": "a calculated one from the Alexandria database"}, "values": {"unscreened_plasma_energy_of_free_electrons_eV": null, "polarisation_of_plasmon_and_onset": "none, as they are those of the mean ε", "lowest_plasmon_eV": null, "interband_onset_eV": null, "reflectance_percent": {"450 nm": 41, "550 nm": 40, "633 nm": 44, "650 nm": 46}, "permittivity_at_633_nm": {"ε1": -0.02, "ε2": 10}, "dip_in_reflectance": {"wavelength_nm": 540, "reflectance_percent": 40}, "interband_ε2": {"0.5 eV": 43, "0.75 eV": 32, "1 eV": 34, "1.25 eV": 21, "1.5 eV": 16, "2 eV": 10, "3 eV": 9.8, "5 eV": 3.9}, "plasmonic_quality_−ε1/ε2_at_633_nm": 0.0, "colour_CIELAB": {"L*": 70, "a*": 3, "b*": 0, "C*": 3}, "sunlight_absorbed_by_an_opaque_piece_percent": 51, "daylight_through_a_10_nm_film_percent": 41, "width_of_hyperbolic_range_eV": 0.0, "absorption_of_a_small_sphere_in_water_um2_per_um3": {"400 to 700 nm": 21, "700 to 1350 nm": 6.8}, "mean_interband_ε2_from_800_to_2500_nm": 28}, "ground_state": {"method": "r²SCAN", "program": "dft", "energy_above_hull_meV_per_atom": 23, "magnetic_order": "none"}, "notes_on_the_results": {"notes": ["In this method it is a semimetal, whose few free carriers depend on how the Fermi level is smeared. Their plasma energy comes out about 1.2 eV (1.5 along a, 1.1 along b and 1.0 along c), which is too rough to count as a value, and the plasmon gets none either.", "The mean ε₂ of the transitions between bands is already over 1 at 0.3 eV, the lowest energy that is looked at, so no onset is given.", "At 633 nm, by axis, ε is −4.5 + 11i along a, 2.7 + 10i along b and 1.7 + 10i along c. Depending on the polarisation, it reflects 54% along a, 38% along b and 40% along c, a contrast of 16 points.", "The absorption of a small sphere of it in water has no strong, clear peak between 0.5 and 5 eV, but rises to 128 μm² per μm³ by 5 eV. The sphere's plasmon needs ε₁ near −3.5 and a small ε₂.", "From 1.04 eV to 3.56 eV, ε₁ is negative for one polarisation and positive for another, and that is the widest of several such stretches. But to count as hyperbolic it has to be larger in size than ε₂ in both, and no such range is 0.05 eV wide. Within that stretch it comes nearest at 1.40 eV, where ε is −12 + 20i along a, 3.2 + 16i along b and 5.8 + 15i along c.", "The remaining notes are on the crystal's structure and ground state.", "Another structure of this formula, one from Alexandria in space group Amm2, lies 11 meV per atom below the crystal."]}, "run_times": {"this_property": ["r²SCAN single point with independent-particle optics (8 atoms, 280 k-points, 140-point k-mesh for the optics, 160 bands, k·p interpolation between the k-points): 3.5 min on 4 vCPUs (Intel Xeon)."]}}